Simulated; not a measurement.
{"formula": "RbK3(SO4)2", "space_group": "P-3m1", "property": "Bader charges", "method": {"name": "r²SCAN, with Bader's analysis of the density", "program": "our DFT code", "known_error": "In our tests on over 100 crystals, our DFT code's and VASP's mean charges of an element differed by 0.01 e in the median, and by about 0.3 e at most, in perchlorates, where our DFT code's match a calculation with all the electrons."}, "notes": ["A Bader charge is not an oxidation state: in a salt it's usually smaller, and in an alloy it also counts how the atoms share the space.", "Our own script averages the atoms' charges, and gives any maximum of the density on a bond between two like atoms of a non-metal or metalloid to those atoms.", "The remaining notes are on the crystal's structure and ground state.", "The gap in r²SCAN is typically 20 to 30% too narrow, by our tests."], "structure": {"cell": {"a": 5.783, "c": 8.406}, "sites": [["Rb", "1a", 0, 0, 0], ["K", "1b", 0, 0, 0.5], ["K", "2d", "1/3", "2/3", 0.2298], ["S", "2d", "1/3", "2/3", 0.7041], ["O", "2d", "1/3", "2/3", 0.5294], ["O", "6i", 0.1936, 0.8064, 0.765]], "relaxed_in": "r²SCAN", "starting_structure": "a calculated one, made by putting other elements into a structure from the Materials Project or the Crystallography Open Database and relaxing it with the learned potential PET-OMat"}, "values": {"mean_charges_e": {"Rb": 0.89, "K": 0.89, "S": 4.06, "O": -1.46}, "mean_basin_volumes_Å3": {"Rb": 25.9, "K": 20.7, "S": 3.6, "O": 17.8}}, "ground_state": {"method": "r²SCAN", "program": "our DFT code", "energy_above_hull_meV_per_atom": 49, "magnetic_order": "none"}, "notes_on_the_results": {"notes": ["The basins leave out 2% of the cell, where the density is under 0.001 electrons per bohr³."]}, "run_times": {"this_property": ["Our DFT code, r²SCAN single point with Bader charges (14 atoms, 240 k-points): 16 s on 4 vCPUs (Intel Xeon)."]}}